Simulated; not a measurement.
{"formula": "Na2CdTiO4", "space_group": "I-4", "property": "spin–orbit splittings at the band edges", "method": {"name": "r²SCAN with spin–orbit coupling", "program": "dft", "known_error": "In our tests on 11 semiconductors with no atom heavier than tellurium, r²SCAN's split-off energies were typically 5% under the measured ones (in Carrier and Wei, arXiv:cond-mat/0403409), while its gaps are usually too narrow, and its spin splittings have had only one test against measurement (Sakano et al., arXiv:1205.3005)."}, "notes": ["The bands, and so the gap, were made self-consistent with spin–orbit coupling, with no atom moved.", "Coordinates of k are in the reciprocal axes of the conventional cell.", "The remaining notes are on the crystal's structure and ground state.", "In a wide-gap oxide of Ti, V, Nb, Ta, Mo or W, the gap in r²SCAN is typically 0 to 15% below the measured edge of absorption, by our tests."], "values": {"r²SCAN_gap_without_the_coupling_eV": 3.29, "r²SCAN_gap_with_the_coupling_eV": 3.29, "valence_top_at": "zone-boundary point k = (0.5, 0.5, 0)", "conduction_bottom_at": "Γ", "valence_spin_splitting_meV": 0, "valence_spin_splitting_coefficient_α_eV_Å": "under 0.05", "conduction_spin_splitting_meV": 0, "conduction_spin_splitting_coefficient_α_eV_Å": "under 0.05"}, "structure": {"cell": {"a": 5.097, "c": 9.227}, "sites": [["Na", "2a", 0, 0, 0], ["Na", "2c", 0, 0.5, 0.25], ["Cd", "2b", 0, 0, 0.5], ["Ti", "2d", 0, 0.5, 0.75], ["O", "8g", 0.2005, 0.2823, 0.6386]], "relaxed_in": "r²SCAN", "starting_structure": "a calculated one from the Alexandria database"}, "ground_state": {"method": "r²SCAN", "program": "dft", "energy_above_hull_meV_per_atom": 54, "magnetic_order": "none"}, "notes_on_the_results": {"notes": ["Without the coupling, neither edge is a threefold level that lies clear of the other bands, so no split-off energy is given.", "Spins at the valence edge: the band's two branches lie within 1 meV of each other. Near the zone-boundary point k = (0.5, 0.5, 0) they have no splitting that is linear in k, or one with a coefficient under 0.05 eV Å. The fit gives about 0.030, which is too small to be resolved here.", "Spins at the conduction edge: the band's two branches lie within 1 meV of each other. Near Γ they have no splitting that is linear in k, or one with a coefficient under 0.05 eV Å."]}, "run_times": {"this_property": ["r²SCAN+SOC single point with band energies (8 atoms, 75 k-points, with a search for the band edges over many further k-points): 7 s on 16 vCPUs (AMD EPYC)."]}}